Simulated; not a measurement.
{"material": "amorphous SiO₂/largely crystalline HfO₂ with an oxide layer of 50% Nd and 50% Sc", "family": "dipole layers between amorphous silica and largely crystalline hafnia", "design": {"dopant": "Sc", "codopant": "Nd", "share": 50}, "added_cations_1e14_per_cm2": {"Nd": 3.63, "Sc": 3.63}, "method": "Learned potentials made this structure. NEP89 quenched the two films, and PET-MAD relaxed them, and then, with every mass set to 25 u, melted the middle of the stack at 5000 K, held it at 3200 K for 4.5 ps, cooled it to 1400 K in 9 ps and then to 100 K, and relaxed it. r²SCAN in our DFT code at 500 eV (PAW, Γ point, dipole correction) then relaxed it for up to 12 steps, towards 0.12 eV/Å. Atoms tagged 0 stayed where the potentials put them, and those tagged 2 moved as one body. The undoped stacks' and crystalline oxides' values were calculated beforehand in our DFT code, with the same PAW files. A threshold shift is the vacuum step of a blank, which is the same stack with a layer of HfO₂, less this stack's. The learned potential is poor for open 4f shells, so it melted La in place of Nd, and only the DFT relaxation tells the two apart. There Nd is trivalent, with its 4f electrons held in the core, so their levels are left out of the gap.", "check_against_measurements": "This method missed its check: for six elements, differences between mean shifts were 0.32 V off, where 0.25 was allowed and predicting no change gives 0.44. That supports a large change's direction, and not its size. The other quantities are unchecked. No measured shift was compared for Nd. Measured with Sc alone, in other stacks: −0.05 V for a whole film of its oxide, with fixed charge taken out (Adachi et al., ECS Transactions 11(4), 157, 2007).", "limits": "There is no silicon channel, gate metal or fixed charge, and the layer was put at the interface by hand. The potentials have no explicit long-range electrostatics. PET-MAD's energies favour large dipoles more than r²SCAN's do, so it probably exaggerates differences between layers. The slab's free faces can set its gap. The melt's height is fixed by an assumed volume for each oxide, which the added thickness mostly repeats.", "note": "This is one small glass. Its step scatters from glass to glass by 0.6 to 1.2 V, depending on the layer, so only the mean of many is a prediction. A state's shares are as our DFT code divides it among the atoms, and another division would give other shares.", "caution": "Some of these results are doubtful; see the notes after them.", "zero_of_the_shifts": "The blank only adds HfO₂ to HfO₂, which should shift nothing, yet its vacuum step lies 0.26 ± 0.05 V from that of the stack with no layer, for an unknown cause. So the zero of these shifts is unsure by about that much, and those from the blank were mostly more negative than the measured ones.", "threshold_shift_of_all_cells_V": {"mean": -0.433, "standard_error": 0.063, "cells": 128, "mean_from_the_stack_with_no_layer": -0.168}, "r2SCAN": {"vacuum_step_hafnia_less_silica_eV": -1.495, "slab_gap_eV": 4.191, "highest_filled_state_shares": {"O": 0.92, "Si": 0.0, "Hf": 0.04, "Nd": 0.0, "Sc": 0.03}, "lowest_empty_state_shares": {"O": 0.39, "Si": 0.0, "Hf": 0.61, "Nd": 0.0, "Sc": 0.0}, "threshold_shift_V": 0.072, "largest_force_left_eV_per_angstrom": 0.107, "dopants": {"Nd": {"effective_coordination_number": 5.98, "oxygen_bond_angstrom": 2.4, "share_of_its_oxygens_on_Si": 0.35, "share_of_its_oxygens_on_Hf": 0.7}, "Sc": {"effective_coordination_number": 5.17, "oxygen_bond_angstrom": 2.103, "share_of_its_oxygens_on_Si": 0.5, "share_of_its_oxygens_on_Hf": 0.62}}, "Si_O_Si_bridges": 41, "oxygens_on_one_Si": 14, "O_O_bonds": 0}, "structure_from_the_learned_potentials": {"cell_angstrom": [10.5, 10.5, 29.0], "elements": "O O Si O O O O O O Si Si O Si Si Si O O O Si O O O Si O O O Si Si O O Si O O O Si O Si O O Si O O O O O Si O Si O Si Si O O Si Si Si O O O O O Si O O O O Si Si O O O O Hf Hf O Hf O O Hf O Hf O O Hf Hf O Hf O Hf O O O O O O Hf O O O O O Hf O Hf O O Hf Hf O O Hf O O O O O O O O O Hf O O O O Hf O O Hf Hf Hf O O Hf O Hf Hf O O O O O Hf O O Nd Nd Sc O Sc O O O O O Sc O O O Nd Sc Nd O O", "tags": "10000100011111010100010000011110100100011101110110011100100100010010101011121212111122212122221111112211112121212221212212112212111122222222112211111111111111111111", "positions_angstrom": [[5.21, 4.422, 10.112], [2.27, 1.735, 8.368], [4.449, 5.534, 6.17], [8.019, 7.15, 5.177], [8.524, 3.012, 6.402], [9.892, 5.545, 10.215], [5.318, 6.712, 5.429], [0.569, 9.319, 8.617], [6.514, 10.289, 7.668], [1.971, 2.363, 9.894], [3.773, 7.583, 12.317], [5.575, 8.683, 9.469], [0.621, 1.184, 12.343], [1.6, 9.095, 13.652], [6.81, 8.898, 8.485], [9.561, 1.433, 12.695], [5.598, 1.404, 5.804], [8.314, 9.037, 9.123], [6.651, 0.181, 6.069], [6.735, 7.722, 7.375], [9.37, 0.597, 7.821], [4.779, 4.162, 12.694], [8.494, 4.187, 7.514], [1.124, 5.967, 8.293], [9.398, 8.479, 6.868], [2.342, 7.92, 7.146], [1.857, 1.486, 6.78], [9.697, 5.147, 11.779], [3.046, 2.734, 11.039], [3.683, 6.07, 11.652], [8.285, 2.453, 12.69], [7.057, 4.287, 8.215], [6.335, 6.216, 11.682], [2.818, 5.676, 6.076], [5.484, 4.293, 8.559], [2.73, 3.876, 14.531], [4.62, 2.615, 6.302], [8.17, 0.663, 5.633], [8.886, 5.684, 7.098], [4.305, 9.588, 9.954], [0.381, 8.349, 14.381], [6.787, 9.57, 12.178], [1.88, 10.378, 6.548], [3.703, 8.677, 11.142], [1.533, 2.086, 13.403], [0.218, 4.766, 9.067], [4.791, 5.529, 7.765], [1.825, 2.582, 15.03], [4.972, 0.39, 10.695], [1.972, 9.331, 7.781], [1.638, 6.504, 6.826], [8.969, 6.463, 12.475], [0.861, 1.491, 10.761], [5.131, 5.201, 11.512], [9.27, 1.555, 6.498], [6.573, 7.714, 5.755], [2.37, 7.807, 13.065], [0.367, 1.914, 6.221], [4.869, 4.063, 5.57], [7.008, 1.738, 11.95], [4.868, 2.918, 7.904], [9.285, 6.987, 6.216], [3.149, 9.836, 8.773], [8.739, 3.825, 11.929], [9.59, 3.572, 8.542], [6.321, 9.27, 5.283], [5.957, 0.455, 12.043], [9.541, 9.507, 8.124], [4.949, 7.717, 13.466], [3.066, 2.214, 5.983], [1.384, 3.857, 9.65], [0.346, 6.641, 5.825], [4.981, 4.499, 19.604], [8.215, 4.283, 19.68], [10.079, 10.428, 19.956], [3.045, 0.651, 22.285], [6.353, 4.664, 15.716], [8.294, 9.743, 21.807], [9.668, 6.756, 14.357], [6.543, 7.338, 23.82], [8.151, 3.905, 15.922], [9.852, 3.112, 19.706], [9.986, 5.717, 20.146], [6.377, 1.537, 18.154], [10.044, 5.899, 22.297], [3.04, 4.524, 23.77], [8.298, 3.234, 23.393], [4.702, 0.106, 18.017], [4.796, 8.486, 23.391], [9.541, 4.99, 15.114], [1.296, 7.015, 22.004], [4.793, 1.769, 22.0], [4.795, 7.017, 22.002], [3.042, 9.775, 23.753], [9.842, 10.003, 16.34], [7.934, 9.478, 19.752], [3.018, 7.612, 16.662], [3.157, 8.277, 19.727], [5.895, 1.453, 16.181], [8.552, 5.114, 17.826], [10.043, 7.337, 23.819], [3.045, 5.898, 22.297], [2.986, 0.458, 20.093], [1.077, 4.178, 19.749], [0.478, 2.563, 15.884], [1.216, 5.422, 18.142], [6.544, 5.901, 22.294], [3.126, 1.45, 18.042], [10.048, 2.084, 23.813], [6.52, 0.497, 20.112], [8.295, 8.488, 23.392], [1.715, 2.63, 18.746], [8.3, 4.493, 21.814], [1.299, 1.768, 21.995], [1.29, 9.74, 21.806], [6.643, 3.12, 19.536], [6.547, 9.78, 23.763], [6.366, 8.383, 19.864], [4.8, 9.741, 21.807], [10.049, 4.527, 23.771], [1.469, 9.597, 19.697], [3.045, 2.081, 23.82], [7.757, 10.424, 17.923], [8.609, 8.036, 18.453], [4.79, 4.491, 21.814], [4.794, 3.234, 23.395], [7.966, 7.75, 14.616], [6.545, 4.527, 23.765], [2.798, 6.767, 18.462], [8.258, 8.804, 16.591], [9.949, 6.531, 18.212], [3.014, 5.286, 20.111], [8.293, 7.018, 22.002], [10.046, 0.649, 22.287], [6.544, 2.087, 23.816], [1.295, 8.484, 23.391], [6.544, 0.652, 22.288], [3.047, 7.335, 23.823], [10.044, 9.778, 23.762], [8.296, 1.768, 22.0], [6.212, 8.521, 16.368], [1.661, 10.434, 17.818], [1.297, 3.233, 23.393], [1.295, 4.489, 21.812], [1.066, 10.144, 12.561], [5.129, 2.866, 14.541], [10.091, 1.42, 17.77], [2.508, 4.072, 12.444], [3.006, 1.765, 15.935], [7.028, 7.727, 12.709], [9.892, 7.375, 16.385], [0.933, 8.003, 18.498], [6.594, 5.566, 20.187], [4.575, 5.793, 18.081], [4.531, 2.82, 18.44], [4.82, 9.516, 19.781], [5.085, 0.707, 13.414], [7.797, 2.814, 14.21], [8.076, 2.536, 17.391], [5.099, 6.602, 15.871], [1.058, 8.9, 16.418], [4.676, 10.071, 15.497], [2.35, 9.747, 14.924], [0.646, 4.944, 12.487]]}, "structure_after_r2SCAN": {"cell_angstrom": [10.5, 10.5, 29.0], "elements": "O O Si O O O O O O Si Si O Si Si Si O O O Si O O O Si O O O Si Si O O Si O O O Si O Si O O Si O O O O O Si O Si O Si Si O O Si Si Si O O O O O Si O O O O Si Si O O O O Hf Hf O Hf O O Hf O Hf O O Hf Hf O Hf O Hf O O O O O O Hf O O O O O Hf O Hf O O Hf Hf O O Hf O O O O O O O O O Hf O O O O Hf O O Hf Hf Hf O O Hf O Hf Hf O O O O O Hf O O Nd Nd Sc O Sc O O O O O Sc O O O Nd Sc Nd O O", "tags": "10000100011111010100010000011110100100011101110110011100100100010010101011121212111122212122221111112211112121212221212212112212111122222222112211111111111111111111", "positions_angstrom": [[5.117, 4.287, 10.097], [2.27, 1.735, 8.368], [4.449, 5.534, 6.17], [8.019, 7.15, 5.177], [8.524, 3.012, 6.402], [9.83, 5.558, 10.138], [5.318, 6.712, 5.429], [0.569, 9.319, 8.617], [6.514, 10.289, 7.668], [1.881, 2.315, 9.874], [3.503, 7.444, 12.158], [5.582, 8.644, 9.467], [0.344, 1.046, 12.119], [1.256, 8.904, 13.333], [6.81, 8.898, 8.485], [9.293, 1.311, 12.456], [5.598, 1.404, 5.804], [8.314, 9.037, 9.121], [6.651, 0.181, 6.069], [6.735, 7.722, 7.375], [9.37, 0.597, 7.821], [4.446, 4.157, 12.673], [8.494, 4.187, 7.514], [1.124, 5.967, 8.293], [9.398, 8.479, 6.868], [2.342, 7.92, 7.146], [1.857, 1.486, 6.78], [9.418, 5.092, 11.63], [2.9, 2.607, 11.079], [3.411, 5.957, 11.434], [8.047, 2.36, 12.469], [7.057, 4.287, 8.215], [6.015, 6.177, 11.611], [2.818, 5.676, 6.076], [5.484, 4.293, 8.559], [2.367, 3.691, 14.397], [4.62, 2.615, 6.302], [8.17, 0.663, 5.633], [8.886, 5.684, 7.098], [4.277, 9.519, 9.911], [0.035, 8.153, 14.046], [6.54, 9.53, 12.224], [1.88, 10.378, 6.548], [3.65, 8.594, 11.059], [1.227, 1.915, 13.208], [0.214, 4.766, 9.052], [4.791, 5.529, 7.765], [1.5, 2.336, 14.822], [4.847, 0.362, 10.587], [1.972, 9.331, 7.781], [1.638, 6.504, 6.826], [8.598, 6.358, 12.264], [0.67, 1.453, 10.579], [4.867, 5.108, 11.447], [9.27, 1.555, 6.498], [6.573, 7.714, 5.755], [2.0, 7.638, 12.676], [0.367, 1.914, 6.221], [4.869, 4.063, 5.57], [6.813, 1.667, 11.68], [4.868, 2.918, 7.904], [9.285, 6.987, 6.216], [3.149, 9.836, 8.773], [8.54, 3.723, 11.698], [9.59, 3.572, 8.542], [6.321, 9.27, 5.283], [5.773, 0.432, 11.943], [9.541, 9.507, 8.124], [4.562, 7.582, 13.412], [3.066, 2.214, 5.983], [1.346, 3.868, 9.739], [0.346, 6.641, 5.825], [4.527, 4.162, 19.249], [7.759, 3.872, 19.261], [9.654, 10.109, 19.598], [2.586, 0.235, 21.903], [5.927, 4.469, 15.469], [7.836, 9.326, 21.424], [9.495, 6.416, 14.102], [6.085, 6.921, 23.438], [7.71, 3.683, 15.718], [9.431, 2.762, 19.369], [9.538, 5.354, 19.764], [5.982, 1.227, 17.86], [9.586, 5.482, 21.914], [2.582, 4.108, 23.388], [7.839, 2.818, 23.011], [4.299, -0.204, 17.617], [4.337, 8.069, 23.008], [9.158, 4.747, 15.023], [0.837, 6.598, 21.622], [4.334, 1.353, 21.618], [4.336, 6.6, 21.62], [2.584, 9.359, 23.371], [9.498, 9.769, 16.004], [7.505, 9.137, 19.361], [2.614, 7.307, 16.325], [2.736, 7.93, 19.354], [5.625, 1.251, 15.893], [8.012, 4.92, 17.515], [9.584, 6.92, 23.437], [2.586, 5.482, 21.914], [2.581, 0.094, 19.725], [0.64, 3.836, 19.37], [0.19, 2.251, 15.71], [0.778, 5.072, 17.755], [6.085, 5.485, 21.912], [2.716, 1.116, 17.728], [9.59, 1.668, 23.431], [6.056, 0.105, 19.754], [7.836, 8.072, 23.009], [1.275, 2.248, 18.452], [7.841, 4.077, 21.432], [0.84, 1.352, 21.612], [0.831, 9.324, 21.424], [6.14, 2.744, 19.302], [6.088, 9.364, 23.38], [5.94, 8.026, 19.36], [4.341, 9.325, 21.425], [9.591, 4.11, 23.389], [1.043, 9.244, 19.331], [2.586, 1.665, 23.438], [7.426, 10.195, 17.596], [8.249, 7.757, 18.061], [4.332, 4.074, 21.432], [4.335, 2.818, 23.013], [7.737, 7.446, 14.411], [6.086, 4.111, 23.382], [2.353, 6.42, 18.095], [7.953, 8.564, 16.215], [9.528, 6.197, 17.843], [2.554, 4.941, 19.748], [7.834, 6.601, 21.62], [9.588, 0.233, 21.905], [6.086, 1.671, 23.434], [0.836, 8.068, 23.009], [6.086, 0.235, 21.906], [2.588, 6.918, 23.44], [9.585, 9.362, 23.38], [7.837, 1.352, 21.618], [5.882, 8.385, 15.982], [1.243, 10.123, 17.477], [0.839, 2.817, 23.01], [0.836, 4.073, 21.429], [0.748, 9.99, 12.265], [4.681, 2.749, 14.454], [9.688, 1.095, 17.499], [2.235, 4.011, 12.342], [2.731, 1.492, 15.615], [6.794, 7.635, 12.616], [9.666, 7.133, 16.061], [0.516, 7.657, 18.194], [6.149, 5.195, 19.811], [4.14, 5.482, 17.736], [4.097, 2.519, 18.056], [4.39, 9.153, 19.381], [4.826, 0.742, 13.234], [7.496, 2.662, 13.967], [7.702, 2.384, 17.289], [4.764, 6.455, 15.673], [0.73, 8.63, 16.076], [4.371, 9.909, 15.121], [2.054, 9.512, 14.598], [0.253, 5.009, 12.583]]}, "notes_on_the_results": {"known_limit": "Where our DFT code holds a lanthanide's 4f shell in the core, it uses pslibrary's PAW files with an added f projector. That projector was set by agreement with VASP, so a repeat in VASP isn't wholly independent. "}, "run_times": ["melt and quench of 2 cells with the learned potential PET-MAD, 64 runs (164 atoms): 2,202 to 6,378 s each on 4 vCPUs (AMD EPYC, Intel Xeon).", "r²SCAN relaxation in our DFT code, 128 runs (164 atoms): 132 to 704 s each on 16 vCPUs (AMD EPYC, Intel Xeon).", "HSE06 single point in our DFT code, 4 runs (164 atoms): 435 to 778 s each on 16 vCPUs (AMD EPYC)."]}